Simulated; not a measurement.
{"material": "amorphous SiO₂/largely crystalline HfO₂ with an oxide layer of 75% Ca and 25% Sc", "family": "dipole layers between amorphous silica and largely crystalline hafnia", "design": {"dopant": "Ca", "codopant": "Sc", "share": 25}, "added_cations_1e14_per_cm2": {"Ca": 5.44, "Sc": 1.81}, "method": "Learned potentials made this structure. NEP89 quenched the two films, and PET-MAD relaxed them, and then, with every mass set to 25 u, melted the middle of the stack at 5000 K, held it at 3200 K for 4.5 ps, cooled it to 1400 K in 9 ps and then to 100 K, and relaxed it. r²SCAN at 500 eV (PAW, Γ point, dipole correction) then relaxed it for up to 12 steps, towards 0.12 eV/Å. Atoms tagged 0 stayed where the potentials put them, and those tagged 2 moved as one body. The undoped stacks' and crystalline oxides' values were calculated beforehand in the DFT code, with the same PAW files. A threshold shift is the vacuum step of a blank, which is the same stack with a layer of HfO₂, less this stack's.", "check_against_measurements": "This method missed its check: for six elements, differences between mean shifts were 0.32 V off, where 0.25 was allowed and predicting no change gives 0.44. That supports a large change's direction, and not its size. The other quantities are unchecked. No measured shift was compared for Ca. Measured with Sc alone, in other stacks: −0.05 V for a whole film of its oxide, with fixed charge taken out (Adachi et al., ECS Transactions 11(4), 157, 2007).", "limits": "There is no silicon channel, gate metal or fixed charge, and the layer was put at the interface by hand. The potentials have no explicit long-range electrostatics. PET-MAD's energies favour large dipoles more than r²SCAN's do, so it probably exaggerates differences between layers. The slab's free faces can set its gap. The melt's height is fixed by an assumed volume for each oxide, which the added thickness mostly repeats.", "note": "This is one small glass. Its step scatters from glass to glass by 0.6 to 1.2 V, depending on the layer, so only the mean of many is a prediction. A state's shares are as the DFT code divides it among the atoms, and another division would give other shares.", "zero_of_the_shifts": "The blank only adds HfO₂ to HfO₂, which should shift nothing, yet its vacuum step lies 0.26 ± 0.05 V from that of the stack with no layer, for an unknown cause. So the zero of these shifts is unsure by about that much, and those from the blank were mostly more negative than the measured ones.", "threshold_shift_of_all_cells_V": {"mean": -0.64, "standard_error": 0.078, "cells": 128, "mean_from_the_stack_with_no_layer": -0.376}, "r2SCAN": {"vacuum_step_hafnia_less_silica_eV": -1.111, "slab_gap_eV": 4.058, "highest_filled_state_shares": {"O": 0.94, "Si": 0.02, "Hf": 0.02, "Ca": 0.02, "Sc": 0.0}, "lowest_empty_state_shares": {"O": 0.47, "Si": 0.03, "Hf": 0.42, "Ca": 0.06, "Sc": 0.02}, "threshold_shift_V": 0.009, "largest_force_left_eV_per_angstrom": 0.043, "dopants": {"Ca": {"effective_coordination_number": 4.78, "oxygen_bond_angstrom": 2.337, "share_of_its_oxygens_on_Si": 0.76, "share_of_its_oxygens_on_Hf": 0.57}, "Sc": {"effective_coordination_number": 5.05, "oxygen_bond_angstrom": 2.087, "share_of_its_oxygens_on_Si": 0.11, "share_of_its_oxygens_on_Hf": 1.0}}, "Si_O_Si_bridges": 38, "oxygens_on_one_Si": 20, "O_O_bonds": 0}, "structure_from_the_learned_potentials": {"cell_angstrom": [10.5, 10.5, 29.0], "elements": "O Si O Si O O Si Si O Si O Si O O O O Si O O O O Si Si O O O Si O O O O O Si O O O O Si O O O O Si O O Si Si Si O O O Si O O Si O O O O O O Si Si O O O O O Si Si Si Si O O O O O Hf O Hf O Hf O O O O Hf O O O Hf O O O Hf Hf O O O O O Hf O O O Hf O O O O O Hf Hf Hf Hf Hf Hf O O Hf O O O O Hf Hf O Hf O O Hf O Hf O O O O Hf Hf Hf O O O O Ca O O Sc Ca Sc O O Ca O Ca Ca O O O O Ca", "tags": "11000111100000111010100001100110101010001001010000001100100111111111110012121112111122121221121111122122122212211212212221221212222211112212121111111111111111111", "positions_angstrom": [[1.511, 9.808, 10.904], [6.276, 3.621, 11.012], [5.775, 4.204, 5.726], [0.482, 7.724, 6.369], [7.397, 4.171, 7.736], [2.629, 3.684, 10.109], [0.27, 1.453, 16.555], [5.644, 10.265, 14.391], [7.426, 3.269, 12.093], [7.151, 4.893, 6.289], [1.87, 5.605, 8.605], [2.647, 4.184, 8.615], [4.549, 8.046, 6.627], [10.038, 4.964, 7.601], [6.751, 2.645, 9.78], [6.532, 5.181, 10.587], [6.377, 6.647, 9.994], [0.224, 9.252, 5.825], [7.731, 7.535, 9.702], [6.677, 8.81, 7.74], [9.321, 3.128, 13.778], [1.114, 0.074, 6.278], [10.056, 5.0, 5.97], [2.691, 8.866, 8.53], [0.391, 0.531, 7.646], [1.339, 4.828, 12.339], [0.358, 8.056, 13.857], [0.072, 7.45, 7.945], [1.223, 1.496, 5.496], [10.387, 5.898, 10.174], [0.335, 5.365, 18.036], [8.544, 4.627, 5.465], [2.787, 9.838, 9.816], [0.797, 4.043, 5.489], [6.836, 0.819, 14.463], [3.434, 2.932, 5.781], [4.794, 3.395, 11.585], [5.918, 7.465, 7.258], [4.088, 4.281, 7.88], [10.306, 6.548, 5.487], [4.143, 9.73, 10.676], [8.363, 1.619, 7.831], [0.286, 5.98, 8.625], [9.24, 5.332, 12.367], [2.669, 10.062, 6.331], [3.737, 4.386, 15.114], [9.507, 0.617, 8.453], [7.537, 9.067, 9.086], [5.611, 6.534, 8.551], [2.092, 7.518, 6.317], [8.942, 9.605, 8.558], [4.738, 3.371, 6.683], [2.358, 4.235, 16.062], [10.141, 1.116, 9.938], [7.131, 2.637, 8.221], [1.788, 3.089, 7.743], [0.478, 7.305, 12.371], [5.706, 2.26, 7.454], [6.842, 6.506, 6.321], [5.637, 9.555, 12.858], [6.748, 9.844, 10.311], [8.319, 4.206, 13.093], [5.552, 9.189, 11.277], [5.552, 7.58, 11.065], [10.04, 7.028, 14.812], [0.392, 2.79, 17.549], [1.554, 1.756, 11.868], [2.431, 0.905, 9.441], [1.167, 0.918, 10.511], [0.156, 5.845, 11.777], [1.808, 2.898, 6.105], [3.081, 8.616, 6.965], [2.055, 7.943, 19.686], [2.054, 9.004, 23.531], [9.099, 2.685, 19.492], [5.555, 9.002, 23.527], [3.708, 8.299, 17.702], [0.266, 6.878, 19.409], [1.667, 1.293, 15.692], [3.806, 2.605, 23.093], [1.969, 2.744, 19.631], [3.814, 1.486, 19.404], [7.28, 0.179, 17.888], [9.067, 4.514, 16.212], [3.808, 4.074, 21.702], [7.307, 4.073, 21.711], [5.507, 4.16, 18.201], [2.064, 6.561, 23.475], [2.111, 0.193, 19.782], [0.304, 4.077, 21.714], [7.304, 2.6, 23.097], [7.176, 5.476, 17.851], [3.831, 5.459, 17.929], [9.054, 6.56, 23.482], [2.067, 4.249, 18.199], [0.304, 1.58, 19.468], [3.686, 2.865, 17.884], [4.076, 5.812, 14.596], [2.119, 5.462, 19.868], [2.058, 3.753, 23.523], [7.309, 1.348, 21.511], [3.8, 6.889, 19.383], [3.813, 6.602, 21.517], [0.297, 1.351, 21.516], [8.994, 7.965, 19.682], [5.558, 5.192, 21.999], [0.302, 9.323, 21.717], [7.308, 6.601, 21.52], [5.551, 5.448, 19.853], [3.803, 9.322, 21.71], [9.053, 3.752, 23.531], [8.984, 4.252, 18.126], [3.603, 1.82, 16.01], [3.806, 7.854, 23.103], [2.799, 3.436, 12.014], [0.304, 7.856, 23.11], [9.055, 5.193, 22.007], [4.035, 0.445, 17.487], [5.556, 1.309, 23.463], [7.305, 7.853, 23.107], [3.804, 1.348, 21.511], [9.094, 0.198, 19.849], [7.307, 9.32, 21.712], [5.556, 6.558, 23.476], [5.669, 9.387, 17.865], [0.303, 2.605, 23.101], [5.522, 2.708, 19.618], [5.556, 10.436, 21.994], [0.307, 6.603, 21.525], [9.053, 9.004, 23.535], [2.053, 10.44, 22.0], [5.552, 3.75, 23.523], [7.288, 6.862, 19.367], [7.39, 8.137, 17.639], [5.462, 0.157, 19.745], [5.564, 8.0, 19.424], [2.053, 1.313, 23.467], [9.053, 10.44, 22.0], [7.299, 1.544, 19.346], [2.058, 5.193, 22.001], [3.298, 3.188, 14.037], [9.051, 1.31, 23.474], [9.42, 1.319, 15.775], [7.226, 2.968, 17.789], [7.522, 2.869, 15.489], [0.267, 8.266, 17.889], [0.35, 0.317, 17.775], [9.019, 9.365, 18.248], [0.3, 4.751, 14.868], [1.963, 9.293, 18.247], [10.295, 9.58, 13.608], [8.978, 5.471, 19.825], [3.71, 7.733, 15.433], [4.151, 0.498, 14.556], [8.938, 0.844, 13.609], [1.94, 10.452, 13.542], [5.608, 9.148, 15.609], [4.964, 3.541, 15.917], [7.351, 4.882, 14.175], [1.897, 8.373, 14.387], [7.991, 6.44, 15.658]]}, "structure_after_r2SCAN": {"cell_angstrom": [10.5, 10.5, 29.0], "elements": "O Si O Si O O Si Si O Si O Si O O O O Si O O O O Si Si O O O Si O O O O O Si O O O O Si O O O O Si O O Si Si Si O O O Si O O Si O O O O O O Si Si O O O O O Si Si Si Si O O O O O Hf O Hf O Hf O O O O Hf O O O Hf O O O Hf Hf O O O O O Hf O O O Hf O O O O O Hf Hf Hf Hf Hf Hf O O Hf O O O O Hf Hf O Hf O O Hf O Hf O O O O Hf Hf Hf O O O O Ca O O Sc Ca Sc O O Ca O Ca Ca O O O O Ca", "tags": "11000111100000111010100001100110101010001001010000001100100111111111110012121112111122121221121111122122122212211212212221221212222211112212121111111111111111111", "positions_angstrom": [[1.508, 9.812, 10.877], [6.29, 3.611, 10.994], [5.775, 4.204, 5.726], [0.482, 7.724, 6.369], [7.397, 4.171, 7.736], [2.636, 3.662, 10.094], [0.262, 1.284, 16.412], [5.667, 10.17, 14.325], [7.452, 3.218, 12.042], [7.151, 4.893, 6.289], [1.87, 5.605, 8.605], [2.647, 4.184, 8.615], [4.549, 8.046, 6.627], [10.038, 4.964, 7.601], [6.735, 2.621, 9.767], [6.578, 5.162, 10.563], [6.4, 6.626, 9.976], [0.224, 9.252, 5.825], [7.743, 7.529, 9.685], [6.677, 8.81, 7.74], [9.349, 3.06, 13.692], [1.114, 0.074, 6.278], [10.056, 5.0, 5.97], [2.691, 8.866, 8.53], [0.391, 0.531, 7.646], [1.352, 4.798, 12.324], [0.381, 7.995, 13.815], [0.072, 7.45, 7.945], [1.223, 1.496, 5.496], [10.376, 5.857, 10.161], [0.351, 5.181, 17.887], [8.544, 4.627, 5.465], [2.791, 9.84, 9.806], [0.797, 4.043, 5.489], [6.845, 0.734, 14.363], [3.434, 2.932, 5.781], [4.81, 3.411, 11.57], [5.918, 7.465, 7.258], [4.088, 4.281, 7.88], [10.306, 6.548, 5.487], [4.138, 9.716, 10.672], [8.363, 1.619, 7.831], [0.286, 5.98, 8.625], [9.258, 5.297, 12.351], [2.669, 10.062, 6.331], [3.748, 4.22, 15.006], [9.507, 0.617, 8.453], [7.537, 9.067, 9.086], [5.611, 6.534, 8.551], [2.092, 7.518, 6.317], [8.942, 9.605, 8.558], [4.738, 3.371, 6.683], [2.375, 4.052, 15.948], [10.148, 1.122, 9.928], [7.131, 2.637, 8.221], [1.788, 3.089, 7.743], [0.5, 7.281, 12.313], [5.706, 2.26, 7.454], [6.842, 6.506, 6.321], [5.663, 9.448, 12.817], [6.743, 9.833, 10.301], [8.342, 4.148, 13.04], [5.549, 9.15, 11.239], [5.547, 7.548, 11.025], [10.073, 6.948, 14.748], [0.407, 2.61, 17.408], [1.578, 1.745, 11.835], [2.447, 0.903, 9.415], [1.18, 0.927, 10.48], [0.168, 5.812, 11.759], [1.808, 2.898, 6.105], [3.081, 8.616, 6.965], [2.068, 7.754, 19.524], [2.048, 8.79, 23.376], [9.114, 2.483, 19.343], [5.548, 8.787, 23.372], [3.733, 8.085, 17.542], [0.279, 6.692, 19.258], [1.655, 1.144, 15.543], [3.799, 2.39, 22.938], [1.966, 2.546, 19.501], [3.808, 1.281, 19.264], [7.28, -0.013, 17.75], [9.064, 4.382, 16.095], [3.801, 3.86, 21.547], [7.301, 3.858, 21.556], [5.514, 3.965, 18.081], [2.057, 6.346, 23.32], [2.093, -0.014, 19.631], [0.298, 3.862, 21.559], [7.298, 2.385, 22.942], [7.167, 5.286, 17.708], [3.839, 5.262, 17.792], [9.048, 6.346, 23.327], [2.073, 4.056, 18.08], [0.313, 1.369, 19.321], [3.691, 2.676, 17.762], [4.013, 5.634, 14.409], [2.123, 5.271, 19.724], [2.052, 3.538, 23.368], [7.302, 1.133, 21.356], [3.806, 6.695, 19.232], [3.807, 6.388, 21.362], [0.291, 1.136, 21.361], [8.998, 7.766, 19.529], [5.551, 4.977, 21.844], [0.296, 9.108, 21.562], [7.301, 6.386, 21.365], [5.554, 5.245, 19.712], [3.797, 9.108, 21.555], [9.046, 3.537, 23.376], [8.986, 4.061, 17.995], [3.572, 1.67, 15.905], [3.8, 7.639, 22.948], [2.814, 3.425, 11.993], [0.298, 7.641, 22.955], [9.048, 4.978, 21.852], [3.965, 0.238, 17.368], [5.55, 1.094, 23.308], [7.299, 7.638, 22.952], [3.797, 1.133, 21.356], [9.1, -0.007, 19.693], [7.301, 9.105, 21.557], [5.55, 6.344, 23.321], [5.667, 9.198, 17.752], [0.297, 2.39, 22.946], [5.526, 2.495, 19.479], [5.55, 10.222, 21.839], [0.301, 6.388, 21.37], [9.046, 8.789, 23.38], [2.047, 10.225, 21.844], [5.546, 3.536, 23.368], [7.29, 6.665, 19.226], [7.388, 7.943, 17.495], [5.455, -0.054, 19.59], [5.569, 7.801, 19.293], [2.047, 1.098, 23.312], [9.047, 10.225, 21.845], [7.313, 1.346, 19.199], [2.052, 4.978, 21.846], [3.31, 2.99, 13.962], [9.045, 1.095, 23.319], [9.402, 1.202, 15.646], [7.235, 2.778, 17.659], [7.49, 2.77, 15.37], [0.276, 8.077, 17.745], [0.343, 0.129, 17.602], [9.022, 9.166, 18.092], [0.313, 4.648, 14.814], [1.982, 9.101, 18.076], [10.317, 9.514, 13.564], [8.981, 5.27, 19.674], [3.767, 7.593, 15.258], [4.17, 0.371, 14.471], [8.95, 0.768, 13.5], [1.969, 10.37, 13.432], [5.645, 9.034, 15.516], [4.978, 3.405, 15.81], [7.35, 4.811, 14.106], [1.923, 8.308, 14.327], [8.008, 6.348, 15.589]]}, "run_times": ["melt and quench of 2 cells with the learned potential PET-MAD, 64 runs (161 atoms): 2,062 to 7,058 s each on 4 vCPUs (AMD EPYC, Intel Xeon).", "r²SCAN relaxation, 128 runs (161 atoms): 92 to 856 s each on 16 vCPUs (AMD EPYC, Intel Xeon).", "HSE06 single point, 4 runs (161 atoms): 427 to 442 s each on 16 vCPUs (AMD EPYC)."]}